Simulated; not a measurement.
{"material": "Pb(111) on Nb₂O₅(100) (B-type pentoxide structure)", "family": "metal films on oxides and halides", "design": {"metal": "Pb(111)", "substrate": "Nb2O5(100)"}, "interface": "Pb(111) on Nb₂O₅(100) (B-type pentoxide structure)", "metal_structure": "fcc", "model": "A clean film on a clean face, at 0 K. It is strained to a common cell with at least six of its atoms to a layer, and never to a smaller one or a multiple of that, even where the two lattices match, so it usually meets the face at many different sites. The work of adhesion is the work to part them, or twice the metal's surface energy if that is less. The contact angle follows from it by the Young–Dupré equation.", "method": "r²SCAN+rVV10 with PAW at 450 eV, in the DFT code. The learned potential PET-MAD searched for the face's reconstruction and the film's placing, and DFT relaxed the lowest that it found, with the ceramic's lower half held and the film's outer layers rigid. There is no dipole correction. Each material's crystal and surface energy, and an insulator's band edges, were calculated once beforehand, and aren't among this design's timed runs.", "check_against_measurements": {"summary": "The work of adhesion was compared with published wetting, mostly read at second hand (Harding 1970, Ogino 1973, Li 1992, Gladkikh 2015, and others). Nearly all is of liquid drops, whose works were divided by 0.78, the median ratio of the liquids' measured tensions to the calculated surface energies. On 46 pairs, changes were 0.73 J/m² off, against 0.84 for predicting none, but changes of substrate alone were no better than predicting none, and Fe, Co and Ni on silica came out about 1 J/m² too low. So the least change is supported only for a change of metal. A single contact angle, fitted to all pairs, does better, at 0.60. Pairs that reacted in the laboratory were left out, though some are allowed here, such as Ti on MgO. The angle was not scored, and the height and the barrier are unchecked. Three pairs that were found later, on Y₂O₃ and BaTiO₃, were missed by 0.4 to 0.6 J/m², and leave those figures nearly as they are. Only 16 of the listed crystals were compared, so the rest are unchecked, as are films of Sb, Bi and compounds.", "properties": {"work of adhesion": {"bar": "missed, with an error in a change of 0.73 J/m² where at most 0.45 was allowed, and 73% of signs right where 80% were needed", "least_change_taken_as_resolved": "0.8 J/m²"}}, "failed": {"a work of adhesion's change between two substrates": "an error in a change of 0.68 J/m², against a bar of 0.45 and 0.60 for predicting no change"}}, "warnings": ["A barrier below about 1 eV may be no barrier at all, since r²SCAN's Fermi level stops near its own conduction edge, which lies up to 0.8 eV below HSE06's.", "There is no Hubbard U, and no spin unless the metal is a magnet, so electrons that pass to the oxide's cations are poorly described."], "work_of_adhesion_J_per_m2": 0.45, "work_to_part_J_per_m2": 0.45, "work_to_part_before_sides_relax_J_per_m2": 0.52, "work_to_part_by_PET_MAD_J_per_m2": 0.33, "contact_angle_degrees": 92, "metal_surface_energy_J_per_m2": 0.47, "ceramic_surface_energy_mean_of_both_faces_J_per_m2": 1.17, "first_layer_above_highest_ceramic_atom_angstrom": 2.68, "first_layer_to_nearest_ceramic_atom": {"Pb–O": {"least_angstrom": 2.7, "mean_angstrom": 3.14}, "Pb–Nb": {"least_angstrom": 3.68, "mean_angstrom": 3.87}}, "in_the_top_angstrom_of_a_cell_of_the_bare_face": "4 O and 2 Nb", "area_angstrom2": 108.0, "film_principal_strains": [0.0537, -0.0351], "angle_as_laid_between_film_shortest_in_plane_bond_and_face_shortest_repeat_degrees": 9.2, "k_mesh": [4, 2, 1], "electron_barrier_with_HSE06_edges_eV": 0.33, "ceramic_HSE06_gap_on_its_mesh_eV": 4.18, "barrier_range_over_the_middle_atoms_eV": 0.11, "barrier_definition": "The bulk's HSE06 conduction edge, lined up on the electrostatic potential at the slab's middle atoms, less the slab's r²SCAN+rVV10 Fermi level. The range is the span of those atoms' line-ups. That span is between single sites of a thin, relaxed slab, and isn't the mean's error. In 173 test designs the innermost atoms alone moved the mean by at most about 0.25 eV.", "bulk_HSE06_and_r2SCAN_edges_seconds_on_16_CPUs": 34, "crystals": ["Nb₂O₅ is indexed in C2/c, with a = 12.775 Å, b = 4.868 Å, c = 5.549 Å, β = 105.1°, as DFT relaxed it. It started from the Crystallography Open Database's entry 1528678, which PET-MAD relaxed first."], "structure_relaxed_by_PET_MAD": {"cell_angstrom": [[4.868, 5.549, 0.0], [-9.736, 11.097, 0.0], [0.0, 0.0, 33.809]], "elements": ["O", "O", "O", "O", "O", "O", "O", "O", "Nb", "Nb", "Nb", "Nb", "Nb", "Nb", "Nb", "Nb", "O", "O", "O", "O", "O", "O", "O", "O", "O", "O", "O", "O", "O", "O", "O", "O", "O", "O", "O", "O", "O", "O", "O", "O", "Nb", "Nb", "Nb", "Nb", "Nb", "Nb", "Nb", "Nb", "O", "O", "O", "O", "O", "O", "O", "O", "O", "O", "O", "O", "O", "O", "O", "O", "Nb", "Nb", "Nb", "Nb", "Nb", "Nb", "Nb", "Nb", "O", "O", "O", "O", "O", "O", "O", "O", "O", "O", "O", "O", "O", "O", "O", "O", "O", "O", "O", "O", "O", "O", "O", "O", "Nb", "Nb", "Nb", "Nb", "Nb", "Nb", "Nb", "Nb", "O", "O", "O", "O", "O", "O", "O", "O", "Pb", "Pb", "Pb", "Pb", "Pb", "Pb", "Pb", "Pb", "Pb", "Pb", "Pb", "Pb", "Pb", "Pb", "Pb", "Pb", "Pb", "Pb", "Pb", "Pb", "Pb", "Pb", "Pb", "Pb", "Pb", "Pb", "Pb", "Pb", "Pb", "Pb", "Pb", "Pb", "Pb", "Pb", "Pb", "Pb", "Pb", "Pb", "Pb", "Pb"], "positions_angstrom": [[-0.161, 9.005, 5.5], [-5.029, 9.005, 5.5], [-5.029, 14.554, 5.5], [-0.161, 3.456, 5.5], [-4.705, 6.231, 5.501], [-4.705, 11.78, 5.501], [0.163, 0.683, 5.501], [0.163, 6.231, 5.501], [-3.788, 10.16, 6.29], [-8.656, 10.16, 6.29], [1.08, 4.612, 6.29], [-3.788, 4.612, 6.29], [-1.082, 7.386, 6.291], [-5.95, 7.386, 6.291], [-5.95, 12.934, 6.291], [-1.082, 1.837, 6.291], [-2.546, 8.746, 6.31], [-7.414, 8.746, 6.31], [2.322, 3.198, 6.31], [-2.546, 3.198, 6.31], [-2.32, 5.971, 6.31], [-2.32, 11.52, 6.31], [-7.188, 11.52, 6.31], [2.548, 5.971, 6.31], [-0.503, 7.501, 8.089], [-5.371, 7.501, 8.089], [-5.371, 13.049, 8.089], [-0.503, 1.952, 8.089], [-4.365, 10.275, 8.088], [-4.365, 15.823, 8.088], [0.503, 4.726, 8.088], [0.503, 10.275, 8.088], [-2.711, 6.636, 9.42], [-2.711, 12.185, 9.42], [-7.579, 12.185, 9.42], [2.157, 6.636, 9.42], [-2.157, 9.411, 9.42], [-7.025, 9.411, 9.42], [2.711, 3.862, 9.42], [-2.157, 3.862, 9.42], [-1.182, 7.946, 9.815], [-6.05, 7.946, 9.815], [-6.05, 13.495, 9.815], [-1.182, 2.398, 9.815], [-3.686, 10.72, 9.814], [-8.554, 10.72, 9.814], [1.182, 5.172, 9.814], [-3.686, 5.172, 9.814], [-0.35, 6.066, 10.628], [-5.218, 6.066, 10.628], [-5.218, 11.615, 10.628], [-0.35, 0.518, 10.628], [-4.518, 8.84, 10.628], [-4.518, 14.389, 10.628], [0.35, 3.292, 10.628], [0.35, 8.84, 10.628], [-2.091, 7.778, 11.749], [-2.094, 13.324, 11.744], [-6.961, 13.323, 11.748], [2.776, 7.78, 11.744], [-2.779, 10.551, 11.747], [-7.649, 10.555, 11.748], [2.088, 5.003, 11.743], [-2.778, 5.006, 11.748], [-1.232, 5.885, 12.5], [-1.233, 11.43, 12.5], [-6.107, 11.434, 12.512], [3.631, 5.883, 12.498], [-3.636, 8.66, 12.507], [-3.64, 14.204, 12.494], [1.231, 3.109, 12.505], [1.234, 8.662, 12.505], [-0.277, 9.975, 12.952], [-5.149, 9.977, 12.945], [-5.15, 15.526, 12.947], [-0.273, 4.432, 12.951], [-4.591, 7.203, 12.947], [-4.6, 12.754, 12.952], [0.273, 1.655, 12.949], [0.276, 7.208, 12.948], [-2.967, 9.105, 14.311], [-7.815, 9.105, 14.283], [1.943, 3.538, 14.296], [-2.935, 3.558, 14.302], [-1.922, 6.326, 14.296], [-1.931, 11.886, 14.28], [-6.795, 11.848, 14.32], [2.906, 6.337, 14.274], [-4.775, 10.685, 16.108], [-4.764, 16.249, 16.02], [0.122, 5.116, 16.053], [0.121, 10.678, 16.035], [-0.092, 7.896, 16.054], [-4.998, 7.905, 16.093], [-5.056, 13.477, 16.048], [-0.131, 2.358, 16.011], [-3.514, 9.18, 16.072], [-3.561, 14.738, 16.018], [1.362, 3.641, 16.044], [1.337, 9.224, 16.042], [-1.324, 6.421, 16.036], [-1.372, 11.985, 16.037], [-6.216, 11.946, 16.07], [3.521, 6.435, 16.011], [-2.553, 7.649, 16.894], [-2.627, 13.192, 16.857], [-7.491, 13.175, 16.973], [2.311, 7.647, 16.958], [-2.294, 10.433, 16.888], [-7.213, 10.392, 16.949], [2.586, 4.862, 16.9], [-2.299, 4.887, 16.945], [-4.478, 21.731, 19.682], [-6.989, 18.86, 19.48], [-10.347, 19.517, 19.692], [-7.872, 22.15, 19.524], [-11.275, 22.801, 19.814], [-14.629, 23.349, 19.741], [-8.895, 25.502, 19.808], [-12.138, 26.325, 19.537], [-5.913, 15.569, 19.547], [-3.44, 18.442, 19.444], [-2.912, 20.339, 22.389], [-5.383, 17.521, 22.399], [-8.781, 18.099, 22.442], [-6.317, 20.852, 22.403], [-9.731, 21.405, 22.47], [-13.183, 21.945, 22.487], [-7.314, 24.145, 22.464], [-10.764, 24.768, 22.501], [-14.135, 25.328, 22.406], [-11.726, 28.143, 22.428], [-6.209, 13.314, 25.449], [-3.775, 16.088, 25.449], [-7.183, 16.643, 25.449], [-4.749, 19.417, 25.449], [-8.157, 19.972, 25.449], [-11.564, 20.527, 25.449], [-5.722, 22.746, 25.449], [-9.13, 23.301, 25.449], [-12.538, 23.856, 25.449], [-10.104, 26.63, 25.449], [-4.262, 21.452, 28.309], [-6.696, 18.677, 28.309], [-10.104, 19.232, 28.309], [-7.67, 22.006, 28.309], [-11.077, 22.561, 28.309], [-14.485, 23.116, 28.309], [-8.643, 25.336, 28.309], [-12.051, 25.891, 28.309], [-5.722, 15.348, 28.309], [-3.288, 18.122, 28.309]]}, "structure_relaxed_by_DFT": {"cell_angstrom": [[4.868, 5.549, 0.0], [-9.736, 11.097, 0.0], [0.0, 0.0, 33.809]], "elements": ["O", "O", "O", "O", "O", "O", "O", "O", "Nb", "Nb", "Nb", "Nb", "Nb", "Nb", "Nb", "Nb", "O", "O", "O", "O", "O", "O", "O", "O", "O", "O", "O", "O", "O", "O", "O", "O", "O", "O", "O", "O", "O", "O", "O", "O", "Nb", "Nb", "Nb", "Nb", "Nb", "Nb", "Nb", "Nb", "O", "O", "O", "O", "O", "O", "O", "O", "O", "O", "O", "O", "O", "O", "O", "O", "Nb", "Nb", "Nb", "Nb", "Nb", "Nb", "Nb", "Nb", "O", "O", "O", "O", "O", "O", "O", "O", "O", "O", "O", "O", "O", "O", "O", "O", "O", "O", "O", "O", "O", "O", "O", "O", "Nb", "Nb", "Nb", "Nb", "Nb", "Nb", "Nb", "Nb", "O", "O", "O", "O", "O", "O", "O", "O", "Pb", "Pb", "Pb", "Pb", "Pb", "Pb", "Pb", "Pb", "Pb", "Pb", "Pb", "Pb", "Pb", "Pb", "Pb", "Pb", "Pb", "Pb", "Pb", "Pb", "Pb", "Pb", "Pb", "Pb", "Pb", "Pb", "Pb", "Pb", "Pb", "Pb", "Pb", "Pb", "Pb", "Pb", "Pb", "Pb", "Pb", "Pb", "Pb", "Pb"], "positions_angstrom": [[-0.161, 9.005, 5.5], [-5.029, 9.005, 5.5], [-5.029, 14.554, 5.5], [-0.161, 3.456, 5.5], [-4.705, 6.231, 5.501], [-4.705, 11.78, 5.501], [0.163, 0.683, 5.501], [0.163, 6.231, 5.501], [-3.788, 10.16, 6.29], [-8.656, 10.16, 6.29], [1.08, 4.612, 6.29], [-3.788, 4.612, 6.29], [-1.082, 7.386, 6.291], [-5.95, 7.386, 6.291], [-5.95, 12.934, 6.291], [-1.082, 1.837, 6.291], [-2.546, 8.746, 6.31], [-7.414, 8.746, 6.31], [2.322, 3.198, 6.31], [-2.546, 3.198, 6.31], [-2.32, 5.971, 6.31], [-2.32, 11.52, 6.31], [-7.188, 11.52, 6.31], [2.548, 5.971, 6.31], [-0.503, 7.501, 8.089], [-5.371, 7.501, 8.089], [-5.371, 13.049, 8.089], [-0.503, 1.952, 8.089], [-4.365, 10.275, 8.088], [-4.365, 15.823, 8.088], [0.503, 4.726, 8.088], [0.503, 10.275, 8.088], [-2.711, 6.636, 9.42], [-2.711, 12.185, 9.42], [-7.579, 12.185, 9.42], [2.157, 6.636, 9.42], [-2.157, 9.411, 9.42], [-7.025, 9.411, 9.42], [2.711, 3.862, 9.42], [-2.157, 3.862, 9.42], [-1.182, 7.946, 9.815], [-6.05, 7.946, 9.815], [-6.05, 13.495, 9.815], [-1.182, 2.398, 9.815], [-3.686, 10.72, 9.814], [-8.554, 10.72, 9.814], [1.182, 5.172, 9.814], [-3.686, 5.172, 9.814], [-0.35, 6.066, 10.628], [-5.218, 6.066, 10.628], [-5.218, 11.615, 10.628], [-0.35, 0.518, 10.628], [-4.518, 8.84, 10.628], [-4.518, 14.389, 10.628], [0.35, 3.292, 10.628], [0.35, 8.84, 10.628], [-2.089, 7.79, 11.724], [-2.09, 13.336, 11.719], [-6.958, 13.336, 11.722], [2.779, 7.79, 11.719], [-2.779, 10.562, 11.723], [-7.65, 10.564, 11.722], [2.088, 5.012, 11.718], [-2.78, 5.014, 11.722], [-1.245, 5.918, 12.523], [-1.244, 11.464, 12.524], [-6.118, 11.467, 12.531], [3.622, 5.914, 12.516], [-3.622, 8.694, 12.532], [-3.625, 14.236, 12.515], [1.243, 3.142, 12.527], [1.247, 8.691, 12.525], [-0.268, 9.998, 12.936], [-5.138, 10.0, 12.93], [-5.139, 15.547, 12.933], [-0.265, 4.452, 12.934], [-4.6, 7.225, 12.932], [-4.606, 12.774, 12.934], [0.266, 1.675, 12.935], [0.267, 7.226, 12.932], [-2.951, 9.107, 14.296], [-7.8, 9.106, 14.269], [1.947, 3.55, 14.282], [-2.934, 3.552, 14.288], [-1.929, 6.324, 14.288], [-1.938, 11.89, 14.274], [-6.801, 11.86, 14.302], [2.907, 6.338, 14.261], [-4.77, 10.666, 16.084], [-4.761, 16.227, 16.006], [0.115, 5.1, 16.048], [0.117, 10.667, 16.016], [-0.102, 7.881, 16.051], [-4.997, 7.892, 16.072], [-5.034, 13.458, 16.024], [-0.119, 2.341, 15.998], [-3.519, 9.213, 16.079], [-3.556, 14.763, 16.025], [1.359, 3.664, 16.053], [1.323, 9.225, 16.049], [-1.337, 6.431, 16.055], [-1.36, 12.009, 16.051], [-6.212, 11.977, 16.073], [3.524, 6.456, 16.02], [-2.58, 7.619, 16.867], [-2.634, 13.17, 16.844], [-7.489, 13.15, 16.912], [2.296, 7.624, 16.898], [-2.273, 10.4, 16.864], [-7.184, 10.375, 16.901], [2.605, 4.842, 16.863], [-2.293, 4.856, 16.905], [-4.478, 21.643, 19.618], [-6.924, 18.862, 19.544], [-10.272, 19.462, 19.601], [-7.878, 22.144, 19.514], [-11.228, 22.79, 19.713], [-14.64, 23.317, 19.654], [-8.888, 25.459, 19.707], [-12.15, 26.228, 19.544], [-5.859, 15.544, 19.547], [-3.507, 18.338, 19.497], [-2.93, 20.309, 22.362], [-5.366, 17.516, 22.403], [-8.782, 18.093, 22.352], [-6.322, 20.874, 22.39], [-9.728, 21.403, 22.404], [-13.166, 21.965, 22.372], [-7.308, 24.194, 22.417], [-10.729, 24.746, 22.435], [-14.129, 25.298, 22.36], [-11.708, 28.103, 22.417], [-6.213, 13.349, 25.295], [-3.779, 16.123, 25.295], [-7.186, 16.678, 25.295], [-4.752, 19.452, 25.295], [-8.16, 20.007, 25.295], [-11.568, 20.562, 25.295], [-5.726, 22.782, 25.295], [-9.134, 23.336, 25.295], [-12.541, 23.891, 25.295], [-10.107, 26.666, 25.295], [-4.266, 21.487, 28.155], [-6.7, 18.712, 28.155], [-10.107, 19.267, 28.155], [-7.673, 22.042, 28.155], [-11.081, 22.597, 28.155], [-14.488, 23.151, 28.155], [-8.647, 25.371, 28.155], [-12.054, 25.926, 28.155], [-5.726, 15.383, 28.155], [-3.292, 18.158, 28.155]]}, "run_times": ["search of a film's placings with PET-MAD (152 atoms): 109 s on 16 vCPUs (AMD EPYC).", "r²SCAN+rVV10 relaxation of a slab, 5 runs (40 to 152 atoms): 31 to 1,455 s each on 16 vCPUs (AMD EPYC, Intel Xeon).", "r²SCAN+rVV10 levels of a slab (152 atoms): 99 s on 16 vCPUs (AMD EPYC)."]}